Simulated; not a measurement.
{"formula": "SrS2", "space_group": "C2/c", "property": "relaxed structure and formation energy", "method": {"name": "r²SCAN+rVV10", "program": "dft"}, "notes": ["A learned potential took the relaxation's first steps, and DFT finished it. No distortion of lower symmetry was looked for, except any that an order of spins or orbitals brings, so the crystal may be unstable against one.", "The hull is built from a list of measured and predicted phases of these elements, in the same method. Most of those were relaxed by a learned potential and then loosely by DFT, which in a few left the potential's cell as it was.", "The gap in r²SCAN+rVV10 is typically 20 to 30% too narrow, by our tests."], "structure": {"cell": {"a": 9.04, "b": 4.529, "c": 8.411, "beta": 118.46}, "sites": [["Sr", "4e", 0, 0.1357, 0.25], ["S", "8f", 0.1605, 0.3641, 0.0247]], "relaxed_in": "r²SCAN+rVV10", "before_relaxation": {"source": "a calculated one from the Alexandria database", "space_group": "C2/c", "cell": {"a": 9.047, "b": 4.585, "c": 8.54, "beta": 118.25}, "sites": [["Sr", "4e", 0, 0.1359, 0.25], ["S", "8f", 0.1604, 0.3653, 0.024]]}}, "values": {"formation_energy_eV_per_atom": -1.641, "energy_above_hull_meV_per_atom": 18, "cohesive_energy_eV_per_atom": 4.34, "band_gap_eV": 1.71, "gap_is_direct": false, "least_direct_gap_eV": 1.74, "density_g_per_cm3": 3.33, "volume_Å3_per_atom": 25.23, "magnetic_order": "none", "dimensions_of_bonding": 3, "is_polar": false, "nearest_neighbours_Å": {"S–S": 2.12, "Sr–S": 3.0}, "neighbours": {"Sr": "8 S (2 at 3.00 and 6 at 3.06 Å)", "S": "1 S at 2.12 Å and 4 Sr (1 at 3.00 and 3 at 3.06 Å)"}, "lowest_mixture_of_other_formulas": [{"formula": "SrS", "space_group": "Fm-3m", "share_of_atoms": 0.667, "formation_energy_eV_per_atom": -2.489, "structure_is_from": "the Materials Project"}, {"formula": "S", "share_of_atoms": 0.333}], "energy_above_that_mixture_meV_per_atom": 18}, "measured": ["Measured on SrS2 (C2/c): band gap 2.47 eV (nanostructure, diffuse reflectance)."], "notes_on_the_results": {"notes": ["Through its 8 S, Sr shares edges with 10 Sr, and corners with 4 Sr.", "The formation energy is relative to fcc Sr (ferromagnetic in r²SCAN+rVV10, unlike the real metal; the moments lower that metal by about 8 meV per Sr atom) and orthorhombic S₈.", "Another structure of this formula, a measured one (COD 2107167) in space group I4/mcm, lies 14 meV per atom below the crystal. That structure has a formation energy of −1.655 eV per atom and 23.7 Å³ per atom, and is listed with 6 atoms in its primitive cell. On its own mesh of k-points, that structure's gap is 1.7 eV in r²SCAN+rVV10.", "The relaxed crystal is itself among the listed phases, one built by analogy with a form of BaS₂.", "No moments survive from a start with parallel spins.", "The band gap is indirect, from the zone-boundary point k = (0.5, 0.5, −0.5) to the zone-boundary point k = (1, 0, 0). The least direct gap lies at the zone-boundary point k = (0.5, 0.5, −0.5). Here k is in the reciprocal axes of the conventional cell."], "on_the_method": {"known_error": "On compounds with a large volume per atom in our tests, it missed measured formation enthalpies by 0.06 eV per atom and volumes by 1.7% on average. Its competing phases and elements may have used any of our builds. Put on one zero, their energies agreed within 0.13 meV per atom in nine of ten, but about one magnetic run in fifty ended in another state."}}, "run_times": {"relaxation_and_ground_state": ["The learned potential PET-MAD, first guess at the structure, which DFT may not use (6 atoms): 10 s on 4 vCPUs (AMD EPYC).", "r²SCAN+rVV10 single point, 2 runs (6 atoms): 8 s (60 k-points, spin-polarised) and 9 s (256 k-points) on 4 vCPUs (AMD EPYC).", "r²SCAN+rVV10 relaxation (6 atoms, 60 k-points, 6 steps): 13 s on 4 vCPUs (AMD EPYC).", "r²SCAN+rVV10 single point with band energies, 2 runs (6 atoms, 60 k-points): 8 s (bands at 42 k-points) and 13 s (bands at 140 k-points) on 4 vCPUs (AMD EPYC).", "Together these used 4.1 vCPU-minutes."]}}